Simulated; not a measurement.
{"formula": "Ni6RhPd", "space_group": "P4/mmm", "property": "magnetic ground state among collinear orders", "method": {"name": "r²SCAN", "program": "dft", "known_error": "On metals of V to Ni other than oxides and halides in our tests, it told rightly whether a magnet has a net moment or is an antiferromagnet in 82 of 96, made strong magnets' net moments 14% too large on average, and gave moments to 13 of 22 that have no magnetic order. Its competing phases and elements may have used any of our builds. Put on one zero, their energies agreed within 0.13 meV per atom in nine of ten, but about one magnetic run in fifty ended in another state."}, "notes": ["The moments are spins alone, and a site's is that within a sphere whose radius is about 0.4 of its atom's shortest bond.", "A label such as Ni1 counts that element's sites, in the structure's order.", "Moments that are too large can reverse the polarisation's sign, as they do in iron.", "In our tests r²SCAN made most magnetic metals' net moments too large, a few by over half. A weak moment can be several times too large, and even a large one may not be real."], "caution": "Some of these results are doubtful; see the notes after them.", "structure": {"cell": {"a": 3.599, "c": 7.198}, "sites": [["Ni", "1a", 0, 0, 0], ["Ni", "1b", 0, 0, 0.5], ["Ni", "4i", 0, 0.5, 0.2465], ["Rh", "1c", 0.5, 0.5, 0], ["Pd", "1d", 0.5, 0.5, 0.5]], "relaxed_in": "r²SCAN", "starting_structure": "a calculated one from the Alexandria database"}, "values": {"magnetic_order": "ferromagnetic", "kind_of_order_is_decided_in_this_method": true, "net_moment_μB_per_formula_unit": 6.13, "magnetisation_T": 0.77, "site_moments_μB": {"Ni1": 0.94, "Ni2": 0.9, "Ni3": 0.91, "Rh": 0.89, "Pd": 0.26}, "spin_polarisation_at_fermi_level_percent": -75, "list_of_orders": [{"order": "parallel spins", "energy_meV_per_magnetic_atom": 0}, {"order": "no moments", "energy_meV_per_magnetic_atom": 112}]}, "ground_state": {"method": "r²SCAN", "program": "dft", "energy_above_hull_meV_per_atom": 22}, "notes_on_the_results": {"notes": ["By their coarse meshes of k-points, the list's energies can be several meV off.", "The polarisation is averaged over about 0.1 eV, and is negative since it favours the minority spin.", "This is the lowest state found from ten collinear starts. The list's distances and energies, per Ni or Rh atom, are from rougher runs with fewer k-points, on the structure relaxed from parallel spins. With the two compared states relaxed and with the full k-points, the best other state lies 113 meV per Ni or Rh atom higher.", "The ground state leaves out spin–orbit coupling, which is strong on Rh, and can change or remove the moments, and with them the order and any gap."]}}